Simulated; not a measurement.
{"formula": "Cs2SiS3", "space_group": "C2/m", "property": "band gap", "method": {"name": "HSE06, without phonons or spin–orbit coupling, but for the values that name the coupling", "program": "dft"}, "notes": ["Coordinates of k are in the reciprocal axes of the conventional cell."], "structure": {"cell": {"a": 13.57, "b": 7.123, "c": 9.83, "beta": 124.89}, "sites": [["Cs", "4i", 0.0782, 0, 0.3569], ["Cs", "4i", 0.2979, 0, 0.1865], ["Si", "4i", 0.3881, 0, 0.8252], ["S", "4g", 0, 0.2734, 0], ["S", "4i", 0.2186, 0, 0.7796], ["S", "4i", 0.392, 0, 0.6174]], "relaxed_in": "r²SCAN+rVV10", "starting_structure": "a calculated one from the Materials Project"}, "values": {"band_gap_eV": 4.07, "gap_type": "indirect", "valence_top_at": "Γ", "conduction_bottom_at": "zone-boundary point k = (1, 0, −0.5)", "least_direct_gap_eV": 4.11, "least_direct_gap_at": "zone-boundary point k = (1, 0, −0.5)", "band_gap_with_spin_orbit_eV": 4.07}, "ground_state": {"method": "r²SCAN+rVV10", "program": "dft", "energy_above_hull_meV_per_atom": 0, "band_gap_eV": 3.39, "magnetic_order": "none"}, "notes_on_the_results": {"notes": ["Spin–orbit coupling doesn't change the gap in r²SCAN on this structure, and so is taken not to change HSE06's."], "on_the_method": {"known_error": "In our tests on crystals other than halides to which it gave 4 to 6 eV, HSE06 missed 14 measured band gaps by 0.4 eV on average, nearly always too narrow, and 28 edges of absorption by as much, either way."}}, "run_times": {"this_property": ["HSE06 single point with band energies (12 atoms, 16 k-points, bands at 4 k-points): 18 s on 16 vCPUs (AMD EPYC).", "r²SCAN single point, 2 runs (12 atoms): 10 s (30 k-points) and 18 s (108 k-points) on 4 vCPUs (AMD EPYC).", "r²SCAN single point with band energies, 2 runs (12 atoms, 30 k-points): 7 s (bands at 48 k-points) and 9 s (bands at 73 k-points) on 16 vCPUs (AMD EPYC).", "r²SCAN+SOC single point with band energies (12 atoms, 30 k-points, with a search for the band edges over many further k-points): 11 s on 16 vCPUs (AMD EPYC).", "Together these used 14 vCPU-minutes.", "Of these, the runs added for a study of the band edges with spin–orbit coupling (methods run: r²SCAN, r²SCAN+SOC) used 9.1 vCPU-minutes.", "A calculation may also rest on runs that weren't added for it."]}}